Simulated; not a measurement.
{"material": "amorphous Y₀.₆Be₀.₄O₁.₁₁N₀.₁₂ on 4H-SiC", "family": "amorphous insulators on GaN and silicon carbide", "design": {"channel": "4H-SiC", "host": "Y", "guest": "Be", "share": 0.4, "nitrogen": 0.1}, "what": "one periodic stack of amorphous Y₀.₆Be₀.₄O₁.₁₁N₀.₁₂ and 4H-SiC(0001), with two interfaces", "formula": "Be19Y29C120H24N7O64Si120", "method": "Quenched from the melt with the learned potential PET-MAD, and partly relaxed in r²SCAN with the channel's inner planes held. The barriers use this stack's line-up, HSE06 edges for the channel, and dielectric-dependent PBE0 edges for the vibrating glass. The channel is two mirrored halves, whose backs are capped with hydrogen and face each other across a gap.", "check_against_measurements": {"summary": "Barriers for holes were compared with 18 photoemission values from three groups, mostly of simple oxides on GaN. A change of insulator within one group's values was 0.63 eV off, against 1.03 eV for predicting no change, but among the metal oxides alone it was hardly better than predicting no change. Barriers for electrons failed the same check (1.6 eV off, no better than no change), and oxynitrides, the interface's own dipole and the other properties are unchecked.", "properties": {"barrier for holes": {"bar": "missed, with an error in a change of 0.63 eV, where 0.5 was allowed and predicting no change gives 1.03", "least_change_taken_as_resolved": "0.65 eV"}}, "failed": {"barrier for electrons": "an error in a change of 1.63 eV, against a bar of 0.50 and 1.60 for predicting no change"}}, "known_limit": "Against 12 measured cases on GaN and SiC, ten of this method's conduction edges were within about 0.8 eV, as often high as low. MgO's was about 3 eV too low, and that of an oxide of Al and Ti 1.5 eV too high. So a change in the barrier for electrons between insulators was no better than predicting none.", "caveats": ["By our own rule, a cell is partly crystallised if its cations' strongest Bragg peak is over half a perfect crystal's. Glassy ones have 0.15 to 0.4 of it, and some lie between.", "The hybrid's gaps of these glasses can miss those of real films by about 2 eV either way. Silica's is 9.9 eV against a measured 8.9 (Afanas'ev and Stesmans, 2000), and MgO's barriers on GaN are 2.3 eV for holes and 0.1 for electrons, against a measured 1.2 and 2.8 (Supardan and colleagues, 2019)."], "quench_ps": 13.8, "partly_crystallised": false, "strongest_bragg_peak_of_the_cations": 0.185, "barriers_ev": {"electrons": 0.37, "holes": 1.614}, "r2scan_gap_at_one_k_point_ev": 2.996, "largest_force_left_ev_angstrom": 0.19, "structure_from_learned_potential": {"lattice_angstrom": [[9.228, 5.328, 0.0], [-9.228, 5.328, 0.0], [0.0, 0.0, 45.242]], "sites_fractional": [["Si", 0.9986, 0.5043, 0.6045], ["Si", 0.1631, 0.8337, 0.6072], ["Si", 0.9994, 0.0032, 0.6056], ["Si", 0.1675, 0.3423, 0.6046], ["Si", 0.3333, 0.6715, 0.6078], ["Si", 0.3279, 0.1676, 0.6075], ["Si", 0.4983, 0.4964, 0.6073], ["Si", 0.6597, 0.8312, 0.6063], ["Si", 0.5017, 0.0052, 0.6052], ["Si", 0.6651, 0.332, 0.6076], ["Si", 0.8308, 0.6689, 0.6069], ["Si", 0.8417, 0.1742, 0.6035], ["C", 0.1672, 0.6699, 0.5924], ["C", 0.3309, 0.0016, 0.593], ["C", 0.1648, 0.1712, 0.5922], ["C", 0.3367, 0.5058, 0.5927], ["C", 0.4976, 0.8357, 0.5921], ["C", 0.4984, 0.3314, 0.5929], ["C", 0.6636, 0.6659, 0.5928], ["C", 0.8304, 0.9994, 0.5923], ["C", 0.6702, 0.1701, 0.5918], ["C", 0.8299, 0.5017, 0.5927], ["C", 0.9983, 0.8351, 0.5925], ["C", 0.0028, 0.3406, 0.5898], ["Si", 0.1673, 0.6675, 0.5504], ["Si", 0.3326, 0.0002, 0.5507], ["Si", 0.1666, 0.1675, 0.5503], ["Si", 0.3343, 0.5015, 0.5505], ["Si", 0.4993, 0.8333, 0.5503], ["Si", 0.4997, 0.3329, 0.5508], ["Si", 0.6659, 0.6661, 0.5506], ["Si", 0.8324, 0.9993, 0.5502], ["Si", 0.6671, 0.1676, 0.5501], ["Si", 0.8321, 0.5001, 0.5505], ["Si", 0.9998, 0.8334, 0.5505], ["Si", 0.0006, 0.3348, 0.5491], ["C", 0.1667, 0.5, 0.5363], ["C", 0.3333, 0.8333, 0.5363], ["C", 0.1667, 1.0, 0.5363], ["C", 0.3333, 0.3333, 0.5363], ["C", 0.5, 0.6667, 0.5363], ["C", 0.5, 0.1667, 0.5363], ["C", 0.6667, 0.5, 0.5363], ["C", 0.8333, 0.8333, 0.5363], ["C", 0.6667, 1.0, 0.5363], ["C", 0.8333, 0.3333, 0.5363], ["C", 0.0, 0.6667, 0.5363], ["C", 0.0, 0.1667, 0.5363], ["Si", 0.1667, 0.5, 0.4944], ["Si", 0.3333, 0.8333, 0.4944], ["Si", 0.1667, 1.0, 0.4944], ["Si", 0.3333, 0.3333, 0.4944], ["Si", 0.5, 0.6667, 0.4944], ["Si", 0.5, 0.1667, 0.4944], ["Si", 0.6667, 0.5, 0.4944], ["Si", 0.8333, 0.8333, 0.4944], ["Si", 0.6667, 1.0, 0.4944], ["Si", 0.8333, 0.3333, 0.4944], ["Si", 0.0, 0.6667, 0.4944], ["Si", 0.0, 0.1667, 0.4944], ["C", 0.1667, 0.6667, 0.4805], ["C", 0.3333, 0.0, 0.4805], ["C", 0.1667, 0.1667, 0.4805], ["C", 0.3333, 0.5, 0.4805], ["C", 0.5, 0.8333, 0.4805], ["C", 0.5, 0.3333, 0.4805], ["C", 0.6667, 0.6667, 0.4805], ["C", 0.8333, 0.0, 0.4805], ["C", 0.6667, 0.1667, 0.4805], ["C", 0.8333, 0.5, 0.4805], ["C", 0.0, 0.8333, 0.4805], ["C", 0.0, 0.3333, 0.4805], ["Si", 0.1667, 0.6667, 0.4388], ["Si", 0.3333, 0.0, 0.4388], ["Si", 0.1667, 0.1667, 0.4388], ["Si", 0.3333, 0.5, 0.4388], ["Si", 0.5, 0.8333, 0.4388], ["Si", 0.5, 0.3333, 0.4388], ["Si", 0.6667, 0.6667, 0.4388], ["Si", 0.8333, 0.0, 0.4388], ["Si", 0.6667, 0.1667, 0.4388], ["Si", 0.8333, 0.5, 0.4388], ["Si", 0.0, 0.8333, 0.4388], ["Si", 0.0, 0.3333, 0.4388], ["C", 1.0, 0.5, 0.425], ["C", 0.1667, 0.8333, 0.425], ["C", 0.0, 0.0, 0.425], ["C", 0.1667, 0.3333, 0.425], ["C", 0.3333, 0.6667, 0.425], ["C", 0.3333, 0.1667, 0.425], ["C", 0.5, 0.5, 0.425], ["C", 0.6667, 0.8333, 0.425], ["C", 0.5, 1.0, 0.425], ["C", 0.6667, 0.3333, 0.425], ["C", 0.8333, 0.6667, 0.425], ["C", 0.8333, 0.1667, 0.425], ["Si", 1.0, 0.5, 0.3831], ["Si", 0.1667, 0.8333, 0.3831], ["Si", 0.0, 0.0, 0.3831], ["Si", 0.1667, 0.3333, 0.3831], ["Si", 0.3333, 0.6667, 0.3831], ["Si", 0.3333, 0.1667, 0.3831], ["Si", 0.5, 0.5, 0.3831], ["Si", 0.6667, 0.8333, 0.3831], ["Si", 0.5, 1.0, 0.3831], ["Si", 0.6667, 0.3333, 0.3831], ["Si", 0.8333, 0.6667, 0.3831], ["Si", 0.8333, 0.1667, 0.3831], ["C", 0.1667, 0.6667, 0.3692], ["C", 0.3333, 0.0, 0.3692], ["C", 0.1667, 0.1667, 0.3692], ["C", 0.3333, 0.5, 0.3692], ["C", 0.5, 0.8333, 0.3692], ["C", 0.5, 0.3333, 0.3692], ["C", 0.6667, 0.6667, 0.3692], ["C", 0.8333, 0.0, 0.3692], ["C", 0.6667, 0.1667, 0.3692], ["C", 0.8333, 0.5, 0.3692], ["C", 0.0, 0.8333, 0.3692], ["C", 0.0, 0.3333, 0.3692], ["H", 0.1667, 0.6667, 0.3455], ["H", 0.3333, 0.0, 0.3455], ["H", 0.1667, 0.1667, 0.3455], ["H", 0.3333, 0.5, 0.3455], ["H", 0.5, 0.8333, 0.3455], ["H", 0.5, 0.3333, 0.3455], ["H", 0.6667, 0.6667, 0.3455], ["H", 0.8333, 0.0, 0.3455], ["H", 0.6667, 0.1667, 0.3455], ["H", 0.8333, 0.5, 0.3455], ["H", 0.0, 0.8333, 0.3455], ["H", 0.0, 0.3333, 0.3455], ["Si", 0.0033, 0.5027, 0.0002], ["Si", 0.1683, 0.8346, 0.0024], ["Si", 0.9986, 0.004, 0.0005], ["Si", 0.1663, 0.3364, 0.9969], ["Si", 0.3371, 0.6685, 0.0007], ["Si", 0.3322, 0.1639, 0.9978], ["Si", 0.5021, 0.5037, 0.9991], ["Si", 0.6668, 0.8325, 0.9998], ["Si", 0.4991, 0.9964, 0.0009], ["Si", 0.6675, 0.3348, 0.998], ["Si", 0.8306, 0.6682, 0.0014], ["Si", 0.8325, 0.1665, 0.9996], ["C", 0.1687, 0.6673, 0.0144], ["C", 0.3346, 0.0014, 0.0142], ["C", 0.1686, 0.1703, 0.0124], ["C", 0.3331, 0.4995, 0.0128], ["C", 0.5017, 0.8334, 0.0146], ["C", 0.4996, 0.3333, 0.0118], ["C", 0.6657, 0.6669, 0.0151], ["C", 0.8316, 0.9999, 0.0143], ["C", 0.6653, 0.1675, 0.0128], ["C", 0.8347, 0.5009, 0.0129], ["C", 0.9999, 0.8358, 0.0139], ["C", 0.0008, 0.3355, 0.0132], ["Si", 0.1671, 0.6663, 0.0561], ["Si", 0.3338, 0.0008, 0.0559], ["Si", 0.1675, 0.1681, 0.0549], ["Si", 0.3331, 0.4994, 0.0551], ["Si", 0.5006, 0.8333, 0.056], ["Si", 0.4997, 0.3332, 0.0547], ["Si", 0.6662, 0.6667, 0.0561], ["Si", 0.8329, 0.9998, 0.0557], ["Si", 0.6665, 0.1671, 0.0552], ["Si", 0.8332, 0.4995, 0.0554], ["Si", 0.9996, 0.8341, 0.0559], ["Si", 0.0006, 0.3338, 0.0552], ["C", 0.1667, 0.5, 0.0694], ["C", 0.3333, 0.8333, 0.0694], ["C", 0.1667, 1.0, 0.0694], ["C", 0.3333, 0.3333, 0.0694], ["C", 0.5, 0.6667, 0.0694], ["C", 0.5, 0.1667, 0.0694], ["C", 0.6667, 0.5, 0.0694], ["C", 0.8333, 0.8333, 0.0694], ["C", 0.6667, 1.0, 0.0694], ["C", 0.8333, 0.3333, 0.0694], ["C", 0.0, 0.6667, 0.0694], ["C", 0.0, 0.1667, 0.0694], ["Si", 0.1667, 0.5, 0.1113], ["Si", 0.3333, 0.8333, 0.1113], ["Si", 0.1667, 1.0, 0.1113], ["Si", 0.3333, 0.3333, 0.1113], ["Si", 0.5, 0.6667, 0.1113], ["Si", 0.5, 0.1667, 0.1113], ["Si", 0.6667, 0.5, 0.1113], ["Si", 0.8333, 0.8333, 0.1113], ["Si", 0.6667, 1.0, 0.1113], ["Si", 0.8333, 0.3333, 0.1113], ["Si", 0.0, 0.6667, 0.1113], ["Si", 0.0, 0.1667, 0.1113], ["C", 0.1667, 0.6667, 0.1252], ["C", 0.3333, 0.0, 0.1252], ["C", 0.1667, 0.1667, 0.1252], ["C", 0.3333, 0.5, 0.1252], ["C", 0.5, 0.8333, 0.1252], ["C", 0.5, 0.3333, 0.1252], ["C", 0.6667, 0.6667, 0.1252], ["C", 0.8333, 0.0, 0.1252], ["C", 0.6667, 0.1667, 0.1252], ["C", 0.8333, 0.5, 0.1252], ["C", 0.0, 0.8333, 0.1252], ["C", 0.0, 0.3333, 0.1252], ["Si", 0.1667, 0.6667, 0.167], ["Si", 0.3333, 0.0, 0.167], ["Si", 0.1667, 0.1667, 0.167], ["Si", 0.3333, 0.5, 0.167], ["Si", 0.5, 0.8333, 0.167], ["Si", 0.5, 0.3333, 0.167], ["Si", 0.6667, 0.6667, 0.167], ["Si", 0.8333, 0.0, 0.167], ["Si", 0.6667, 0.1667, 0.167], ["Si", 0.8333, 0.5, 0.167], ["Si", 0.0, 0.8333, 0.167], ["Si", 0.0, 0.3333, 0.167], ["C", 1.0, 0.5, 0.1808], ["C", 0.1667, 0.8333, 0.1808], ["C", 0.0, 0.0, 0.1808], ["C", 0.1667, 0.3333, 0.1808], ["C", 0.3333, 0.6667, 0.1808], ["C", 0.3333, 0.1667, 0.1808], ["C", 0.5, 0.5, 0.1808], ["C", 0.6667, 0.8333, 0.1808], ["C", 0.5, 1.0, 0.1808], ["C", 0.6667, 0.3333, 0.1808], ["C", 0.8333, 0.6667, 0.1808], ["C", 0.8333, 0.1667, 0.1808], ["Si", 1.0, 0.5, 0.2226], ["Si", 0.1667, 0.8333, 0.2226], ["Si", 0.0, 0.0, 0.2226], ["Si", 0.1667, 0.3333, 0.2226], ["Si", 0.3333, 0.6667, 0.2226], ["Si", 0.3333, 0.1667, 0.2226], ["Si", 0.5, 0.5, 0.2226], ["Si", 0.6667, 0.8333, 0.2226], ["Si", 0.5, 1.0, 0.2226], ["Si", 0.6667, 0.3333, 0.2226], ["Si", 0.8333, 0.6667, 0.2226], ["Si", 0.8333, 0.1667, 0.2226], ["C", 0.1667, 0.6667, 0.2366], ["C", 0.3333, 0.0, 0.2366], ["C", 0.1667, 0.1667, 0.2366], ["C", 0.3333, 0.5, 0.2366], ["C", 0.5, 0.8333, 0.2366], ["C", 0.5, 0.3333, 0.2366], ["C", 0.6667, 0.6667, 0.2366], ["C", 0.8333, 0.0, 0.2366], ["C", 0.6667, 0.1667, 0.2366], ["C", 0.8333, 0.5, 0.2366], ["C", 0.0, 0.8333, 0.2366], ["C", 0.0, 0.3333, 0.2366], ["H", 0.1667, 0.6667, 0.2602], ["H", 0.3333, 0.0, 0.2602], ["H", 0.1667, 0.1667, 0.2602], ["H", 0.3333, 0.5, 0.2602], ["H", 0.5, 0.8333, 0.2602], ["H", 0.5, 0.3333, 0.2602], ["H", 0.6667, 0.6667, 0.2602], ["H", 0.8333, 0.0, 0.2602], ["H", 0.6667, 0.1667, 0.2602], ["H", 0.8333, 0.5, 0.2602], ["H", 0.0, 0.8333, 0.2602], ["H", 0.0, 0.3333, 0.2602], ["O", 0.8777, 0.2021, 0.6394], ["O", 0.313, 0.1683, 0.6434], ["Y", 0.5671, 0.87, 0.8736], ["Be", 0.1519, 0.0644, 0.8282], ["O", 0.9415, 0.3578, 0.8703], ["Y", 0.9287, 0.6872, 0.8222], ["O", 0.5326, 0.4617, 0.7075], ["O", 0.5127, 0.3879, 0.8386], ["Be", 0.0693, 0.6842, 0.9488], ["O", 0.9069, 0.204, 0.7979], ["O", 0.3097, 0.0808, 0.8256], ["O", 0.9972, 0.1586, 0.9166], ["Be", 0.1173, 0.4681, 0.9444], ["O", 0.8417, 0.1625, 0.9643], ["Be", 0.7734, 0.3586, 0.7237], ["O", 0.8323, 0.5559, 0.7821], ["Be", 0.3904, 0.1984, 0.7981], ["O", 0.2865, 0.3364, 0.9043], ["Y", 0.4101, 0.5702, 0.9247], ["O", 0.9993, 0.0096, 0.7576], ["Y", 0.9086, 0.1461, 0.7466], ["O", 0.3597, 0.8105, 0.8495], ["O", 0.7917, 0.4365, 0.8394], ["O", 0.3416, 0.683, 0.6444], ["O", 0.1542, 0.8216, 0.6434], ["O", 0.3465, 0.6797, 0.9643], ["O", 0.3429, 0.5779, 0.7162], ["Be", 0.2342, 0.6502, 0.8363], ["O", 0.099, 0.618, 0.7651], ["O", 0.4934, 0.4831, 0.6439], ["N", 0.0204, 0.7146, 0.918], ["O", 0.1465, 0.8848, 0.7693], ["Y", 0.34, 0.8719, 0.6732], ["Y", 0.1207, 0.9569, 0.9329], ["Y", 0.1142, 0.5153, 0.7229], ["Be", 0.6556, 0.6513, 0.8829], ["Be", 0.1585, 0.2767, 0.9269], ["O", 0.1262, 0.3495, 0.7519], ["O", 0.5216, 0.5287, 0.9631], ["O", 0.1712, 0.7263, 0.7022], ["Be", 0.0524, 0.9463, 0.7805], ["O", 0.998, 0.0198, 0.9641], ["Y", 0.1534, 0.3237, 0.8005], ["O", 0.5511, 0.9372, 0.6983], ["O", 0.6764, 0.6474, 0.9168], ["Y", 0.4895, 0.7434, 0.7489], ["Y", 0.8475, 0.0141, 0.8272], ["Y", 0.5355, 0.0761, 0.7378], ["O", 0.7406, 0.6372, 0.8555], ["Be", 0.6869, 0.9298, 0.712], ["Y", 0.7033, 0.1393, 0.6701], ["Y", 0.7144, 0.2378, 0.8713], ["O", 0.6547, 0.7634, 0.7084], ["N", 0.5345, 0.5868, 0.7692], ["Be", 0.9398, 0.5732, 0.757], ["Be", 0.9662, 0.1482, 0.9516], ["O", 0.5147, 0.1733, 0.7837], ["N", 0.1409, 0.1909, 0.8444], ["Be", 0.669, 0.4733, 0.8479], ["Y", 0.0825, 0.1914, 0.6733], ["O", 0.6773, 0.9677, 0.7469], ["Be", 0.4407, 0.8294, 0.9481], ["Y", 0.7154, 0.6156, 0.7357], ["O", 0.2223, 0.2001, 0.7074], ["Y", 0.7868, 0.5257, 0.9269], ["Y", 0.3546, 0.2249, 0.8695], ["Y", 0.5125, 0.1461, 0.9327], ["N", 0.0811, 0.6416, 0.8466], ["O", 0.1791, 0.5278, 0.9126], ["O", 0.6458, 0.8177, 0.6427], ["Y", 0.5057, 0.5959, 0.8211], ["O", 0.6246, 0.8347, 0.8244], ["O", 0.0056, 0.348, 0.6877], ["O", 0.6446, 0.1099, 0.8322], ["O", 0.0084, 0.9279, 0.8143], ["Y", 0.4809, 0.2845, 0.6763], ["O", 0.376, 0.8539, 0.7693], ["Be", 0.6782, 0.6844, 0.9523], ["O", 0.4264, 0.8034, 0.9145], ["O", 0.5093, 0.6424, 0.8768], ["Y", 0.4727, 0.6264, 0.6748], ["O", 0.9968, 0.0087, 0.6421], ["O", 0.7765, 0.263, 0.7498], ["O", 0.648, 0.2528, 0.703], ["O", 0.6887, 0.0914, 0.9059], ["O", 0.814, 0.6679, 0.9652], ["O", 0.5124, 0.0154, 0.6413], ["O", 0.9492, 0.8106, 0.7022], ["O", 0.8443, 0.0481, 0.6969], ["Y", 0.4346, 0.9662, 0.813], ["Y", 0.2066, 0.7429, 0.8909], ["Be", 0.9522, 0.4853, 0.8529], ["Y", 0.1437, 0.9705, 0.7237], ["N", 0.1519, 0.3434, 0.9587], ["O", 0.3075, 0.2603, 0.7827], ["O", 0.6068, 0.3271, 0.8978], ["O", 0.3074, 0.0325, 0.9016], ["O", 0.6698, 0.337, 0.9613], ["Y", 0.3488, 0.3835, 0.7404], ["Be", 0.8391, 0.0848, 0.9014], ["Be", 0.0131, 0.3727, 0.6531], ["O", 0.8098, 0.9908, 0.8736], ["O", 0.3634, 0.0456, 0.706], ["O", 0.1622, 0.8261, 0.9661], ["O", 0.6598, 0.3165, 0.6439], ["N", 0.2642, 0.5192, 0.8291], ["N", 0.8765, 0.528, 0.7231], ["Be", 0.2058, 0.7799, 0.767], ["O", 0.1564, 0.3615, 0.6407], ["O", 0.0216, 0.5261, 0.9623], ["Y", 0.972, 0.6405, 0.6764], ["O", 0.8329, 0.6769, 0.6434], ["Y", 0.751, 0.2985, 0.7961], ["Y", 0.8262, 0.8511, 0.6705], ["Y", 0.1531, 0.3809, 0.8705], ["O", 0.3279, 0.1402, 0.9614], ["O", 0.6592, 0.8137, 0.9638], ["O", 0.9952, 0.4981, 0.641], ["O", 0.49, 0.9759, 0.9643]]}, "structure_after_r2scan": {"lattice_angstrom": [[9.228, 5.328, 0.0], [-9.228, 5.328, 0.0], [0.0, 0.0, 45.242]], "sites_fractional": [["Si", 0.9993, 0.5017, 0.6043], ["Si", 0.1627, 0.8311, 0.6072], ["Si", 0.9992, 0.0008, 0.6054], ["Si", 0.1676, 0.3398, 0.6048], ["Si", 0.3334, 0.67, 0.6072], ["Si", 0.328, 0.1657, 0.6075], ["Si", 0.4995, 0.4952, 0.6069], ["Si", 0.6605, 0.8302, 0.606], ["Si", 0.5014, 0.0035, 0.6053], ["Si", 0.6671, 0.3308, 0.6071], ["Si", 0.8317, 0.6662, 0.6065], ["Si", 0.8414, 0.1716, 0.6033], ["C", 0.167, 0.668, 0.5922], ["C", 0.3308, 0.9998, 0.5932], ["C", 0.1649, 0.1693, 0.5923], ["C", 0.3366, 0.5037, 0.5927], ["C", 0.4982, 0.8348, 0.592], ["C", 0.499, 0.3299, 0.5929], ["C", 0.6647, 0.6648, 0.5927], ["C", 0.8309, 0.9978, 0.5921], ["C", 0.67, 0.1679, 0.5918], ["C", 0.8311, 0.5001, 0.5924], ["C", 0.9987, 0.8335, 0.5924], ["C", 0.003, 0.3383, 0.5898], ["Si", 0.1672, 0.6672, 0.5504], ["Si", 0.3325, 0.9998, 0.5508], ["Si", 0.1666, 0.1671, 0.5503], ["Si", 0.3342, 0.501, 0.5505], ["Si", 0.4994, 0.8333, 0.5503], ["Si", 0.4998, 0.3325, 0.5508], ["Si", 0.6662, 0.6659, 0.5506], ["Si", 0.8324, 0.999, 0.5501], ["Si", 0.6671, 0.167, 0.5501], ["Si", 0.8324, 0.4998, 0.5504], ["Si", 0.9998, 0.8332, 0.5505], ["Si", 0.0008, 0.3344, 0.5491], ["C", 0.1667, 0.5, 0.5363], ["C", 0.3333, 0.8333, 0.5363], ["C", 0.1667, 1.0, 0.5363], ["C", 0.3333, 0.3333, 0.5363], ["C", 0.5, 0.6667, 0.5363], ["C", 0.5, 0.1667, 0.5363], ["C", 0.6667, 0.5, 0.5363], ["C", 0.8333, 0.8333, 0.5363], ["C", 0.6667, 1.0, 0.5363], ["C", 0.8333, 0.3333, 0.5363], ["C", 0.0, 0.6667, 0.5363], ["C", 0.0, 0.1667, 0.5363], ["Si", 0.1667, 0.5, 0.4944], ["Si", 0.3333, 0.8333, 0.4944], ["Si", 0.1667, 1.0, 0.4944], ["Si", 0.3333, 0.3333, 0.4944], ["Si", 0.5, 0.6667, 0.4944], ["Si", 0.5, 0.1667, 0.4944], ["Si", 0.6667, 0.5, 0.4944], ["Si", 0.8333, 0.8333, 0.4944], ["Si", 0.6667, 1.0, 0.4944], ["Si", 0.8333, 0.3333, 0.4944], ["Si", 0.0, 0.6667, 0.4944], ["Si", 0.0, 0.1667, 0.4944], ["C", 0.1667, 0.6667, 0.4805], ["C", 0.3333, 0.0, 0.4805], ["C", 0.1667, 0.1667, 0.4805], ["C", 0.3333, 0.5, 0.4805], ["C", 0.5, 0.8333, 0.4805], ["C", 0.5, 0.3333, 0.4805], ["C", 0.6667, 0.6667, 0.4805], ["C", 0.8333, 0.0, 0.4805], ["C", 0.6667, 0.1667, 0.4805], ["C", 0.8333, 0.5, 0.4805], ["C", 0.0, 0.8333, 0.4805], ["C", 0.0, 0.3333, 0.4805], ["Si", 0.1667, 0.6667, 0.4388], ["Si", 0.3333, 0.0, 0.4388], ["Si", 0.1667, 0.1667, 0.4388], ["Si", 0.3333, 0.5, 0.4388], ["Si", 0.5, 0.8333, 0.4388], ["Si", 0.5, 0.3333, 0.4388], ["Si", 0.6667, 0.6667, 0.4388], ["Si", 0.8333, 0.0, 0.4388], ["Si", 0.6667, 0.1667, 0.4388], ["Si", 0.8333, 0.5, 0.4388], ["Si", 0.0, 0.8333, 0.4388], ["Si", 0.0, 0.3333, 0.4388], ["C", 1.0, 0.5, 0.425], ["C", 0.1667, 0.8333, 0.425], ["C", 0.0, 0.0, 0.425], ["C", 0.1667, 0.3333, 0.425], ["C", 0.3333, 0.6667, 0.425], ["C", 0.3333, 0.1667, 0.425], ["C", 0.5, 0.5, 0.425], ["C", 0.6667, 0.8333, 0.425], ["C", 0.5, 1.0, 0.425], ["C", 0.6667, 0.3333, 0.425], ["C", 0.8333, 0.6667, 0.425], ["C", 0.8333, 0.1667, 0.425], ["Si", 1.0, 0.5, 0.3831], ["Si", 0.1667, 0.8333, 0.3831], ["Si", 0.0, 0.0, 0.3831], ["Si", 0.1667, 0.3333, 0.3831], ["Si", 0.3333, 0.6667, 0.3831], ["Si", 0.3333, 0.1667, 0.3831], ["Si", 0.5, 0.5, 0.3831], ["Si", 0.6667, 0.8333, 0.3831], ["Si", 0.5, 1.0, 0.3831], ["Si", 0.6667, 0.3333, 0.3831], ["Si", 0.8333, 0.6667, 0.3831], ["Si", 0.8333, 0.1667, 0.3831], ["C", 0.1667, 0.6667, 0.3692], ["C", 0.3333, 0.0, 0.3692], ["C", 0.1667, 0.1667, 0.3692], ["C", 0.3333, 0.5, 0.3692], ["C", 0.5, 0.8333, 0.3692], ["C", 0.5, 0.3333, 0.3692], ["C", 0.6667, 0.6667, 0.3692], ["C", 0.8333, 0.0, 0.3692], ["C", 0.6667, 0.1667, 0.3692], ["C", 0.8333, 0.5, 0.3692], ["C", 0.0, 0.8333, 0.3692], ["C", 0.0, 0.3333, 0.3692], ["H", 0.1667, 0.6667, 0.3455], ["H", 0.3333, 0.0, 0.3455], ["H", 0.1667, 0.1667, 0.3455], ["H", 0.3333, 0.5, 0.3455], ["H", 0.5, 0.8333, 0.3455], ["H", 0.5, 0.3333, 0.3455], ["H", 0.6667, 0.6667, 0.3455], ["H", 0.8333, 0.0, 0.3455], ["H", 0.6667, 0.1667, 0.3455], ["H", 0.8333, 0.5, 0.3455], ["H", 0.0, 0.8333, 0.3455], ["H", 0.0, 0.3333, 0.3455], ["Si", 0.0025, 0.5014, 0.0001], ["Si", 0.1681, 0.832, 0.0026], ["Si", 0.9983, 0.999, 0.0015], ["Si", 0.1667, 0.3356, 0.9963], ["Si", 0.3366, 0.6665, 0.0004], ["Si", 0.3326, 0.1612, 0.9976], ["Si", 0.5002, 0.5003, 0.0003], ["Si", 0.6635, 0.8304, 0.0003], ["Si", 0.4993, 0.9935, 0.0], ["Si", 0.6679, 0.3345, 0.997], ["Si", 0.8298, 0.667, 0.0007], ["Si", 0.8333, 0.164, 0.0003], ["C", 0.1683, 0.6651, 0.0144], ["C", 0.3351, 0.9991, 0.0139], ["C", 0.1682, 0.168, 0.0121], ["C", 0.3322, 0.4978, 0.0133], ["C", 0.5004, 0.8318, 0.0149], ["C", 0.4996, 0.331, 0.0119], ["C", 0.6657, 0.6662, 0.015], ["C", 0.8309, 0.9966, 0.0146], ["C", 0.6655, 0.1664, 0.0122], ["C", 0.8341, 0.5002, 0.0124], ["C", 0.9994, 0.8323, 0.0142], ["C", 0.0006, 0.3342, 0.013], ["Si", 0.1671, 0.6659, 0.056], ["Si", 0.3341, 0.0003, 0.0556], ["Si", 0.1677, 0.168, 0.0547], ["Si", 0.3326, 0.499, 0.0552], ["Si", 0.5002, 0.833, 0.056], ["Si", 0.4996, 0.3323, 0.0547], ["Si", 0.6664, 0.6669, 0.0561], ["Si", 0.8324, 0.9989, 0.0559], ["Si", 0.6661, 0.1668, 0.0549], ["Si", 0.833, 0.4994, 0.0551], ["Si", 0.9993, 0.8331, 0.056], ["Si", 0.0007, 0.3338, 0.0551], ["C", 0.1667, 0.5, 0.0694], ["C", 0.3333, 0.8333, 0.0694], ["C", 0.1667, 1.0, 0.0694], ["C", 0.3333, 0.3333, 0.0694], ["C", 0.5, 0.6667, 0.0694], ["C", 0.5, 0.1667, 0.0694], ["C", 0.6667, 0.5, 0.0694], ["C", 0.8333, 0.8333, 0.0694], ["C", 0.6667, 1.0, 0.0694], ["C", 0.8333, 0.3333, 0.0694], ["C", 0.0, 0.6667, 0.0694], ["C", 0.0, 0.1667, 0.0694], ["Si", 0.1667, 0.5, 0.1113], ["Si", 0.3333, 0.8333, 0.1113], ["Si", 0.1667, 1.0, 0.1113], ["Si", 0.3333, 0.3333, 0.1113], ["Si", 0.5, 0.6667, 0.1113], ["Si", 0.5, 0.1667, 0.1113], ["Si", 0.6667, 0.5, 0.1113], ["Si", 0.8333, 0.8333, 0.1113], ["Si", 0.6667, 1.0, 0.1113], ["Si", 0.8333, 0.3333, 0.1113], ["Si", 0.0, 0.6667, 0.1113], ["Si", 0.0, 0.1667, 0.1113], ["C", 0.1667, 0.6667, 0.1252], ["C", 0.3333, 0.0, 0.1252], ["C", 0.1667, 0.1667, 0.1252], ["C", 0.3333, 0.5, 0.1252], ["C", 0.5, 0.8333, 0.1252], ["C", 0.5, 0.3333, 0.1252], ["C", 0.6667, 0.6667, 0.1252], ["C", 0.8333, 0.0, 0.1252], ["C", 0.6667, 0.1667, 0.1252], ["C", 0.8333, 0.5, 0.1252], ["C", 0.0, 0.8333, 0.1252], ["C", 0.0, 0.3333, 0.1252], ["Si", 0.1667, 0.6667, 0.167], ["Si", 0.3333, 0.0, 0.167], ["Si", 0.1667, 0.1667, 0.167], ["Si", 0.3333, 0.5, 0.167], ["Si", 0.5, 0.8333, 0.167], ["Si", 0.5, 0.3333, 0.167], ["Si", 0.6667, 0.6667, 0.167], ["Si", 0.8333, 0.0, 0.167], ["Si", 0.6667, 0.1667, 0.167], ["Si", 0.8333, 0.5, 0.167], ["Si", 0.0, 0.8333, 0.167], ["Si", 0.0, 0.3333, 0.167], ["C", 1.0, 0.5, 0.1808], ["C", 0.1667, 0.8333, 0.1808], ["C", 0.0, 0.0, 0.1808], ["C", 0.1667, 0.3333, 0.1808], ["C", 0.3333, 0.6667, 0.1808], ["C", 0.3333, 0.1667, 0.1808], ["C", 0.5, 0.5, 0.1808], ["C", 0.6667, 0.8333, 0.1808], ["C", 0.5, 1.0, 0.1808], ["C", 0.6667, 0.3333, 0.1808], ["C", 0.8333, 0.6667, 0.1808], ["C", 0.8333, 0.1667, 0.1808], ["Si", 1.0, 0.5, 0.2226], ["Si", 0.1667, 0.8333, 0.2226], ["Si", 0.0, 0.0, 0.2226], ["Si", 0.1667, 0.3333, 0.2226], ["Si", 0.3333, 0.6667, 0.2226], ["Si", 0.3333, 0.1667, 0.2226], ["Si", 0.5, 0.5, 0.2226], ["Si", 0.6667, 0.8333, 0.2226], ["Si", 0.5, 1.0, 0.2226], ["Si", 0.6667, 0.3333, 0.2226], ["Si", 0.8333, 0.6667, 0.2226], ["Si", 0.8333, 0.1667, 0.2226], ["C", 0.1667, 0.6667, 0.2366], ["C", 0.3333, 0.0, 0.2366], ["C", 0.1667, 0.1667, 0.2366], ["C", 0.3333, 0.5, 0.2366], ["C", 0.5, 0.8333, 0.2366], ["C", 0.5, 0.3333, 0.2366], ["C", 0.6667, 0.6667, 0.2366], ["C", 0.8333, 0.0, 0.2366], ["C", 0.6667, 0.1667, 0.2366], ["C", 0.8333, 0.5, 0.2366], ["C", 0.0, 0.8333, 0.2366], ["C", 0.0, 0.3333, 0.2366], ["H", 0.1667, 0.6667, 0.2602], ["H", 0.3333, 0.0, 0.2602], ["H", 0.1667, 0.1667, 0.2602], ["H", 0.3333, 0.5, 0.2602], ["H", 0.5, 0.8333, 0.2602], ["H", 0.5, 0.3333, 0.2602], ["H", 0.6667, 0.6667, 0.2602], ["H", 0.8333, 0.0, 0.2602], ["H", 0.6667, 0.1667, 0.2602], ["H", 0.8333, 0.5, 0.2602], ["H", 0.0, 0.8333, 0.2602], ["H", 0.0, 0.3333, 0.2602], ["O", 0.8774, 0.1965, 0.6392], ["O", 0.3137, 0.1663, 0.6435], ["Y", 0.5503, 0.8017, 0.8684], ["Be", 0.1461, 0.043, 0.8301], ["O", 0.9467, 0.3156, 0.8655], ["Y", 0.9008, 0.6496, 0.8294], ["O", 0.5299, 0.4456, 0.7071], ["O", 0.516, 0.3472, 0.834], ["Be", 0.0729, 0.6826, 0.9489], ["O", 0.8965, 0.1719, 0.7976], ["O", 0.3058, 0.073, 0.8284], ["O", 0.9791, 0.1267, 0.9188], ["Be", 0.1098, 0.4603, 0.9442], ["O", 0.8421, 0.1512, 0.9652], ["Be", 0.7726, 0.3429, 0.7243], ["O", 0.8376, 0.5356, 0.7865], ["Be", 0.4202, 0.2288, 0.8057], ["O", 0.2629, 0.2964, 0.9061], ["Y", 0.3886, 0.5393, 0.9279], ["O", 0.9995, 0.9892, 0.7617], ["Y", 0.9057, 0.122, 0.7479], ["O", 0.3584, 0.7896, 0.8472], ["O", 0.788, 0.3971, 0.8414], ["O", 0.3415, 0.6816, 0.6438], ["O", 0.1522, 0.8168, 0.6434], ["O", 0.3505, 0.6775, 0.9641], ["O", 0.3364, 0.5567, 0.7156], ["Be", 0.2291, 0.6301, 0.8354], ["O", 0.0996, 0.604, 0.7651], ["O", 0.4961, 0.4816, 0.6435], ["N", 0.0277, 0.7152, 0.9175], ["O", 0.1578, 0.8751, 0.771], ["Y", 0.3357, 0.8668, 0.673], ["Y", 0.1343, 0.9602, 0.9335], ["Y", 0.1072, 0.4973, 0.7234], ["Be", 0.6186, 0.5904, 0.8858], ["Be", 0.1371, 0.255, 0.9286], ["O", 0.1217, 0.3319, 0.7524], ["O", 0.5185, 0.5232, 0.9645], ["O", 0.1691, 0.7095, 0.7014], ["Be", 0.0501, 0.9164, 0.7836], ["O", 0.9916, 1.0, 0.9649], ["Y", 0.1435, 0.3059, 0.8007], ["O", 0.5461, 0.9231, 0.6979], ["O", 0.6566, 0.6371, 0.9182], ["Y", 0.4864, 0.7285, 0.7469], ["Y", 0.8595, 0.9989, 0.83], ["Y", 0.5331, 0.0624, 0.7377], ["O", 0.7301, 0.57, 0.8681], ["Be", 0.6842, 0.9167, 0.7111], ["Y", 0.7043, 0.1268, 0.6702], ["Y", 0.7151, 0.1874, 0.8684], ["O", 0.6496, 0.7497, 0.7065], ["N", 0.542, 0.5788, 0.7663], ["Be", 0.9374, 0.5571, 0.7595], ["Be", 0.9285, 0.092, 0.9516], ["O", 0.5101, 0.1667, 0.7843], ["N", 0.1236, 0.1668, 0.8443], ["Be", 0.6508, 0.4051, 0.8572], ["Y", 0.0805, 0.1831, 0.6734], ["O", 0.6745, 0.9497, 0.7459], ["Be", 0.4829, 0.8231, 0.9486], ["Y", 0.7169, 0.6066, 0.733], ["O", 0.2014, 0.1779, 0.7103], ["Y", 0.7976, 0.5407, 0.9239], ["Y", 0.3513, 0.2015, 0.8714], ["Y", 0.5293, 0.1438, 0.9324], ["N", 0.0759, 0.6126, 0.8488], ["O", 0.1702, 0.5155, 0.912], ["O", 0.6481, 0.8182, 0.6425], ["Y", 0.4976, 0.5411, 0.815], ["O", 0.667, 0.7706, 0.8306], ["O", 0.9985, 0.3381, 0.6872], ["O", 0.6276, 0.0662, 0.8282], ["O", 0.0094, 0.8964, 0.8176], ["Y", 0.491, 0.2818, 0.6743], ["O", 0.3781, 0.8403, 0.7682], ["Be", 0.6658, 0.6742, 0.953], ["O", 0.4496, 0.7848, 0.9136], ["O", 0.4679, 0.563, 0.8769], ["Y", 0.4657, 0.6196, 0.6736], ["O", 0.995, 0.0028, 0.642], ["O", 0.775, 0.244, 0.7497], ["O", 0.6483, 0.24, 0.7029], ["O", 0.7077, 0.1222, 0.9131], ["O", 0.8096, 0.6678, 0.9644], ["O", 0.5105, 0.0143, 0.6417], ["O", 0.9405, 0.793, 0.7031], ["O", 0.8415, 0.0348, 0.6967], ["Y", 0.409, 0.9551, 0.8112], ["Y", 0.2127, 0.7335, 0.8913], ["Be", 0.9497, 0.4487, 0.8528], ["Y", 0.1375, 0.9544, 0.7253], ["N", 0.1667, 0.3548, 0.9581], ["O", 0.3359, 0.2923, 0.7882], ["O", 0.5914, 0.2967, 0.8879], ["O", 0.3136, 0.0165, 0.9014], ["O", 0.6726, 0.3402, 0.9601], ["Y", 0.3483, 0.3704, 0.7407], ["Be", 0.8248, 0.0789, 0.9047], ["Be", 0.0106, 0.364, 0.6526], ["O", 0.7741, 0.9977, 0.8745], ["O", 0.358, 0.0334, 0.7073], ["O", 0.1609, 0.8229, 0.9663], ["O", 0.6666, 0.3164, 0.6434], ["N", 0.2691, 0.507, 0.8266], ["N", 0.8741, 0.5135, 0.725], ["Be", 0.2075, 0.7638, 0.7667], ["O", 0.1564, 0.3562, 0.6411], ["O", 0.0213, 0.524, 0.9621], ["Y", 0.9699, 0.6259, 0.6764], ["O", 0.8342, 0.6691, 0.6431], ["Y", 0.7443, 0.2758, 0.7962], ["Y", 0.8257, 0.8401, 0.6697], ["Y", 0.1696, 0.3764, 0.8697], ["O", 0.3305, 0.1363, 0.9614], ["O", 0.6443, 0.8105, 0.9634], ["O", 0.9959, 0.492, 0.6406], ["O", 0.4966, 0.9703, 0.9635]]}, "definitions": "The barrier for holes is the channel's valence edge less the insulator's, and that for electrons is the insulator's conduction edge less the channel's. By our own rule, the glass's valence edge passes over one filled level for every 20 anions, which in oxides usually puts it 0.2 to 0.7 eV under the highest, and with nitrogen can put it further. Its conduction edge passes over up to as many empty levels that are spread over fewer than ten atoms.", "run_times": ["r²SCAN and HSE06 on the channel's crystal (8 atoms): 8 s on 16 vCPUs (Intel Xeon).", "melt, quench and vibrations of the glass with PET-MAD, 6 runs (112 atoms): 2,120 to 2,527 s each on 4 vCPUs (AMD EPYC).", "r²SCAN relaxation of the glass in the DFT code, 6 runs (112 atoms): 269 to 665 s each on 16 vCPUs (Intel Xeon).", "levels of the glass in the DFT code, once with HSE06 and twice with dielectric-dependent PBE0, 6 runs (112 atoms): 243 to 644 s each on 16 vCPUs (Intel Xeon).", "melt and quench of the insulator on the channel with PET-MAD, 10 runs (287 atoms): 723 to 2,411 s each on 16 vCPUs (AMD EPYC, Intel Xeon).", "r²SCAN relaxation of the stack in the DFT code, 10 runs (383 atoms): 186 to 291 s each on 16 vCPUs (Intel Xeon)."]}